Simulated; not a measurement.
{"formula": "Ag2Au6Sn", "space_group": "C2/m", "property": "band gap", "method": {"name": "HSE06, without phonons or spin–orbit coupling", "program": "dft", "known_error": "In our tests HSE06 closed several narrow gaps, of up to 0.3 eV, and an optical one of 0.75 eV. A zero can also be false where the real crystal has a lower symmetry."}, "values": {"band_gap_eV": 0.0, "band_gap_with_spin_orbit_eV": null}, "structure": {"cell": {"a": 5.002, "b": 15.079, "c": 4.994, "beta": 119.03}, "sites": [["Ag", "4g", 0, 0.1692, 0], ["Au", "4i", 0.3319, 0, 0.1663], ["Au", "8j", 0.1659, 0.3316, 0.3338], ["Sn", "2c", 0, 0, 0.5]], "relaxed_in": "r²SCAN", "starting_structure": "a calculated one from the Alexandria database"}, "ground_state": {"method": "r²SCAN", "program": "dft", "energy_above_hull_meV_per_atom": 54, "band_gap_eV": 0.0, "band_gap_with_spin_orbit_eV": 0.0, "magnetic_order": "none"}, "notes_on_the_results": {"notes": ["HSE06 with spin–orbit coupling wasn't run, since so plain a metal would have no gap with it either.", "The remaining notes are on the crystal's structure and ground state.", "Another structure of this formula, one from Alexandria in space group C2/m too but with its atoms arranged differently, lies 9 meV per atom below the crystal."]}, "run_times": {"this_property": ["HSE06 single point with band energies (9 atoms, 108 k-points, bands at 5 k-points): 78 s on 16 vCPUs (Intel Xeon)."]}}